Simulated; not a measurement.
{"formula": "SrV(PO4)2", "space_group": "C2/m", "property": "magnetic ordering temperature, exchange couplings and magnons", "method": {"name": "r²SCAN+U (U = 1 eV on V) fit to collinear orders' energies, with a classical Monte Carlo", "program": "The DFT code and UppASD 6.0.2", "known_error": "On oxides and fluorides with a U it was mostly too low, and came within a quarter of the measured ordering temperature for 7 of 9 in our first test but only 1 of 11 in a second, where it gave 0.1 to 2 times the measured one, and it was far too high for a ferromagnetic iodide."}, "notes": ["These values belong to the calculated collinear order, which may well not be the real one, and another order would have others.", "The couplings are from the energies of collinear orders, with the relaxed crystal held. 10 runs were made, in cells of up to 24 atoms. The k-meshes have 30 to 45 points.", "The model leaves out anisotropy, which can hold a collinear order against a small gain.", "The Curie–Weiss temperature is much rougher than an ordering temperature, and can have the wrong sign where couplings compete.", "A coupling's neighbours are the number of such pairs that an atom of its first site has, on average.", "With the same couplings, quantum spins S would have mean-field and Curie–Weiss temperatures (S + 1)/S times as large as these classical ones.", "With a U the couplings and magnons may still be too strong. Classical spins order too low, which can hide that in the temperature.", "The remaining notes are on the crystal's structure and ground state.", "r²SCAN+U can choose the wrong magnetic order, or give one to a crystal that really has none.", "A U can give moments to a compound with one d electron that really has none, as it does the metal SrVO₃, and VO₂, whose ions really pair."], "caution": "Some of these results are doubtful; see the notes after them.", "values": {"neel_temperature_K": 1.7, "mean_field_temperature_K": 11, "curie_weiss_temperature_K": -8.8, "model_keeps_the_order": false, "magnon_bandwidth_meV": null, "mean_spins_with_what_they_induce_μB": {"V": 1.0}, "chief_couplings": [{"pair": "V–V", "distance_Å": 4.75, "neighbours": 4, "spins": "half opposed", "J_meV": 0.15}, {"pair": "V–V", "distance_Å": 5.2, "neighbours": 2, "spins": "opposed", "J_meV": -1.42}, {"pair": "V–V", "distance_Å": 7.37, "neighbours": 2, "spins": "opposed", "J_meV": -0.02}, {"pair": "V–V", "distance_Å": 8.5, "neighbours": 4, "spins": "half opposed", "J_meV": 0.0}, {"pair": "V–V", "distance_Å": 9.02, "neighbours": 4, "spins": "parallel", "J_meV": 0.0}]}, "structure": {"cell": {"a": 7.96, "b": 5.2, "c": 7.368, "beta": 94.61}, "sites": [["Sr", "2a", 0, 0, 0], ["V", "2c", 0, 0, 0.5], ["P", "4i", 0.3688, 0, 0.7158], ["O", "4i", 0.2277, 0, 0.5579], ["O", "4i", 0.3055, 0, 0.903], ["O", "8j", 0.0242, 0.2558, 0.3071]], "relaxed_in": "r²SCAN+U (U = 1 eV on V)", "starting_structure": "a calculated one from the Open Quantum Materials Database"}, "ground_state": {"method": "r²SCAN+U", "program": "dft", "energy_above_hull_meV_per_atom": 0, "magnetic_order": "antiferromagnetic"}, "notes_on_the_results": {"notes": ["They are fitted to E = −Σ J e·e over pairs of unit vectors, so a positive J favours parallel spins. There are 5 couplings, out to 9.0 Å, which take in those of longer bonds. The fit has no separate term for 2 bonds within that reach. They have as many terms as there are energies, so nothing tests the fit.", "All of one atom's couplings add up to: V +2.89 meV. In such a sum each counts as positive where it favours this order. In the model, parallel spins lie 2.6 meV per spin above this order, with the structure held.", "Cooled in UppASD, the model ends in a spiral or canted state, 0.01 meV per spin below this order. That gain is 0.4% of the cooled state's energy. In that state the V–V pairs at 4.75 Å that are opposed in this order have a mean cosine of −0.30, and the V–V pairs at 4.75 Å that are parallel in this order have a mean cosine of +0.42.", "In a classical Monte Carlo (UppASD) the cooled state orders at 1.7 K, against 11 K in mean field. That state isn't the collinear order that was calculated, but is nearly level with it and has no net moment either, so its temperatures are taken for the crystal's. In one direction its order has next to no stiffness, since its layers or chains are hardly coupled or since couplings cancel, and a lone layer or chain of such spins never quite orders. So the Monte Carlo's figure is only an estimate: the temperature at which the order spreads across the finite sample that was simulated, or across one of its layers. Whether and where the real crystal orders would depend on its anisotropy and on quantum fluctuations, which are left out."]}, "run_times": {"this_property": ["r²SCAN+U single point, 6 runs (24 atoms, spin-polarised): from 9 s (36 k-points) to 14 s (45 k-points) on 16 vCPUs (AMD EPYC), summing to 65 s.", "r²SCAN+U single point, 4 runs (24 atoms, spin-polarised): from 18 s to 24 s (both of those: 32 k-points) on 4 vCPUs (AMD EPYC), summing to 82 s.", "UppASD, classical Heisenberg Monte Carlo temperature scan with the model's ground state and spin waves (2 spins and 16 couplings per cell, supercells of some thousands of spins): 17 s on 16 vCPUs (AMD EPYC).", "Together these used 27 vCPU-minutes."]}}